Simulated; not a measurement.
{"formula": "Rb2TcCl4F2", "space_group": "C2/m", "property": "electric field gradients and quadrupole couplings", "method": {"name": "r²SCAN+rVV10", "program": "dft", "known_error": "In our tests on 74 crystals, none a known magnet or with a U, 83 quadrupole couplings lay typically 10% from the measured ones, but small ones can be far off, and in four salts with nearly degenerate d orbitals Fe's Mössbauer splittings were mostly 1.6 to 3 times too large."}, "notes": ["The gradients are for atoms at rest. Vzz is the tensor's principal value of largest size. A coupling is the size of eQVzz/h, for the isotope's tabulated quadrupole moment Q (Stone, IAEA, INDC(NDS)-0833, 2021).", "The gradients are those of the magnetic state, whose order, uneven filling of the orbitals or slight distortion can give a site a gradient or an asymmetry that the structure's symmetry forbids. Where it makes a site's atoms differ, the largest is given. An NQR line leaves out the hyperfine field of that order, which would split it.", "The remaining notes are on the crystal's structure and ground state.", "Without a U, the gap in r²SCAN+rVV10 of a compound with moments on an open d shell can be several times too narrow.", "r²SCAN+rVV10 can choose the wrong magnetic order, or give one to a crystal that really has none."], "caution": "Some of these results are doubtful; see the notes after them.", "structure": {"cell": {"a": 11.186, "b": 6.862, "c": 5.602, "beta": 101.32}, "sites": [["Rb", "4i", 0.3306, 0, 0.6742], ["Tc", "2a", 0, 0, 0], ["Cl", "8j", 0.0947, 0.2448, 0.8056], ["F", "4i", 0.1399, 0, 0.2668]], "relaxed_in": "r²SCAN+rVV10", "starting_structure": "a calculated one from the Alexandria database"}, "values": {"sites": {"Rb": {"Vzz_1e21_V_per_m2": -2.63, "asymmetry": 0.96, "isotope": "87Rb", "quadrupole_coupling_size_MHz": 8.49, "highest_NQR_line_MHz": 4.86}, "Tc": {"Vzz_1e21_V_per_m2": -8.14, "asymmetry": 0.02, "isotope": "99Tc", "quadrupole_coupling_size_MHz": 25.4, "highest_NQR_line_MHz": 4.23}, "Cl": {"Vzz_1e21_V_per_m2": 14.7, "asymmetry": 0.13, "Vzz_axis": "towards a neighbouring Tc", "isotope": "35Cl", "quadrupole_coupling_size_MHz": 29.1, "highest_NQR_line_MHz": 14.6}, "F": {"Vzz_1e21_V_per_m2": 11.1, "asymmetry": 0.15}}}, "ground_state": {"method": "r²SCAN+rVV10", "program": "dft", "energy_above_hull_meV_per_atom": 45, "magnetic_order": "antiferromagnetic"}, "notes_on_the_results": {"notes": ["Among the atoms of Cl, Vzz lies along 2 different directions.", "By Löwdin's projections, Cl's p orbital along the axis of Vzz holds 1.67 electrons, and the two across it 1.92 each on average. These counts move charge from anions to cations, so they compare only between sites with like neighbours, and to about 0.03 electron. In our tests such counts followed large changes of a gradient, but not always those of about 10%.", "Where the asymmetry is near 1, Vzz's sign and axis say little."]}, "run_times": {"this_property": ["r²SCAN+rVV10 single point with electric field gradients (18 atoms, 126 k-points, spin-polarised): 68 s on 16 vCPUs (Intel Xeon).", "r²SCAN+rVV10 single point (18 atoms, 126 k-points, spin-polarised): 98 s on 16 vCPUs (Intel Xeon).", "Together these used 44 vCPU-minutes."]}}